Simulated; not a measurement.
{"formula": "La2YAs2", "space_group": "P4/mbm", "property": "magnetic ground state among collinear orders", "method": {"name": "r²SCAN+rVV10", "program": "dft", "known_error": "On metals with no moment on V to Ni or in an f shell in our tests, it told rightly whether a magnet has a net moment or is an antiferromagnet in 4 of 7, gave moments to 7 of 18 that have no magnetic order, and made weak magnets' moments several times too large. Its competing phases and elements may have used any of our builds. Put on one zero, their energies agreed within 0.13 meV per atom in nine of ten, but about one magnetic run in fifty ended in another state."}, "notes": ["The moments are spins alone, and a site's is that within a sphere whose radius is about 0.4 of its atom's shortest bond.", "The polarisation is averaged over about 0.1 eV."], "caution": "Some of these results are doubtful; see the notes after them.", "values": {"magnetic_order": "ferromagnetic", "kind_of_order_is_decided_in_this_method": false, "net_moment_μB_per_formula_unit": 0.61, "magnetisation_T": 0.053, "site_moments_μB": {"La": 0.07, "Y": 0.11}, "spin_polarisation_at_fermi_level_percent": 40, "list_of_orders": [{"order": "parallel spins", "energy_meV_per_magnetic_atom": 0}, {"order": "no moments", "energy_meV_per_magnetic_atom": 1.9}]}, "structure": {"cell": {"a": 8.034, "c": 4.201}, "sites": [["La", "4g", 0.1488, 0.6488, 0], ["Y", "2b", 0, 0, 0.5], ["As", "4h", 0.3404, 0.8404, 0.5]], "relaxed_in": "r²SCAN+rVV10", "starting_structure": "a calculated one from the Alexandria database"}, "ground_state": {"method": "r²SCAN+rVV10", "program": "dft", "energy_above_hull_meV_per_atom": 24}, "notes_on_the_results": {"notes": ["By their coarse meshes of k-points, the list's energies can be several meV off.", "The magnetic order is undecided, since the lowest states are too close to rank with confidence. One of them has no moments, and the values are for another. DFT often gives a metal weak moments that the real one lacks, so this one's may not be real.", "This is the lowest state found from six collinear starts. The list's distances and energies, per La or Y atom, are from rougher runs with fewer k-points, on the structure relaxed from parallel spins. With the full k-points, and relaxed only where that promised a gain, the best other state lies 4.0 meV per La or Y atom higher."]}}